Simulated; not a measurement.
{"formula": "Er2Ni21B6", "space_group": "Fm-3m", "property": "magnetic moments under pressure", "method": {"name": "r²SCAN, from cells of slightly less and more volume with the shape and atoms relaxed, at 0 K", "program": "our DFT code", "known_error": "In our tests of r²SCAN on three strongly magnetic metals, the net moment's fall with pressure was within 12% of the measured one in two of them, but three times too small in YFe₂, and in 29 crystals whose d ln m/d ln V was 1 or more, another meta-GGA found no magnetic order in half, and typically differed by a factor of two in the rest; none of those tests used our PAW files with 4f in the core."}, "notes": ["The remaining notes are on the crystal's structure and ground state.", "Er is calculated as trivalent, with its 4f electrons held in the core, so their moment and levels are left out. Its PAW file is pslibrary's, regenerated with an added f projector that was set by agreement with VASP."], "caution": "The crystal's structure or ground state is in some doubt; see the notes after the results.", "values": {"log_moment_slope_with_log_volume": null, "hydrostatic_bulk_modulus_GPa": 221}, "structure": {"cell": {"a": 10.551}, "sites": [["Er", "8c", 0.25, 0.25, 0.25], ["Ni", "4a", 0, 0, 0], ["Ni", "32f", 0.3874, 0.3874, 0.3874], ["Ni", "48h", 0, 0.1684, 0.1684], ["B", "24e", 0.2704, 0, 0]], "relaxed_in": "r²SCAN", "starting_structure": "a calculated one from the Materials Project"}, "ground_state": {"method": "r²SCAN", "program": "our DFT code", "energy_above_hull_meV_per_atom": 0, "magnetic_order_without_4f_moments": "ferromagnetic"}, "notes_on_the_results": {"notes": ["With 2% less and more volume (steps of 0.02 in ln V), and the shape and atoms relaxed, in the same magnetic order, the pressure changes by +4.62 and −4.21 GPa, which is a bulk modulus of 221 GPa.", "The moments are too weak for a slope, at 0.049 μB per atom. From the squeezed cell to the stretched one, the integral of the spin density's size is 0.043, 0.049 and 0.054 μB per atom.", "The remaining notes are on the crystal's structure and ground state.", "DFT often gives a metal weak moments, outside its 4f shells, that the real one lacks, so this one's may not be real. In the real crystal, ordered 4f spins can induce such weak moments, and set their order."]}, "run_times": {"this_property": ["Our DFT code, r²SCAN relaxation in a fixed cell, 3 runs (29 atoms, 7×7×7 k-mesh, spin-polarised): from 44 s (3 steps) to 80 s (4 steps) on 16 vCPUs, summing to 3.2 min."]}}